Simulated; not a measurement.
{"formula": "Cs2Au2ZrTe4", "space_group": "C222", "property": "relaxed structure and formation energy", "method": {"name": "r²SCAN+rVV10", "program": "dft"}, "notes": ["A learned potential took the relaxation's first steps, and DFT finished it. No distortion of lower symmetry was looked for, except any that an order of spins or orbitals brings, so the crystal may be unstable against one.", "The values with spin–orbit coupling rest on a further run, with no atom moved. All the others leave it out.", "The hull is built from a list of measured and predicted phases of these elements, in the same method. Most of those were relaxed by a learned potential and then loosely by DFT, which in a few left the potential's cell as it was.", "In our tests the cohesive energies of 22 transition metals missed by 0.4 eV per atom on average, and a compound carries its elements' errors in proportion.", "A label such as Au1 counts that element's sites, in the structure's order.", "The formation energy is relative to bcc Cs, fcc Au, ω-Zr (lower in r²SCAN+rVV10 than its usual form) and trigonal Te.", "Our list of phases has no other structure of this formula, so none was compared.", "The gap in r²SCAN+rVV10 is typically 20 to 30% too narrow, by our tests."], "structure": {"cell": {"a": 6.422, "b": 15.249, "c": 6.422}, "sites": [["Cs", "4k", 0.25, 0.25, 0.2559], ["Au", "2a", 0, 0, 0], ["Au", "2c", 0.5, 0, 0.5], ["Zr", "2b", 0, 0.5, 0], ["Te", "8l", 0.2488, 0.3949, 0.752]], "relaxed_in": "r²SCAN+rVV10", "before_relaxation": {"source": "a guess, made by putting other elements into another crystal's structure, and relaxing or resizing it with learned potentials", "space_group": "C222", "cell": {"a": 6.47, "b": 15.364, "c": 6.465}, "sites": [["Cs", "4k", 0.25, 0.25, 0.2531], ["Au", "2a", 0, 0, 0], ["Au", "2c", 0.5, 0, 0.5], ["Zr", "2b", 0, 0.5, 0], ["Te", "8l", 0.2473, 0.3957, 0.7526]]}}, "values": {"formation_energy_eV_per_atom": -0.9, "energy_above_hull_meV_per_atom": 0, "cohesive_energy_eV_per_atom": 3.7, "band_gap_eV": 1.47, "gap_is_direct": false, "least_direct_gap_eV": 1.7, "density_g_per_cm3": 6.66, "volume_Å3_per_atom": 34.94, "magnetic_order": "none", "formation_energy_with_spin_orbit_eV_per_atom": -0.893, "band_gap_with_spin_orbit_eV": 1.48, "least_direct_gap_with_spin_orbit_eV": 1.65, "dimensions_of_bonding": 3, "is_polar": false, "nearest_neighbours_Å": {"Zr–Te": 2.77, "Au–Te": 2.78, "Cs–Te": 3.88}, "neighbours": {"Cs": "8 Te at 3.88 to 3.92 Å [CsTe₈ cube]", "Au1": "4 Te at 2.78 Å and 2 Zr at 3.21 Å [AuTe₄ tetrahedron]", "Au2": "4 Te at 2.78 Å and 2 Zr at 3.21 Å [AuTe₄ tetrahedron]", "Zr": "4 Te at 2.77 Å and 4 Au at 3.21 Å [ZrTe₄ tetrahedron]", "Te": "1 Zr at 2.77 Å, 2 Au at 2.78 Å and 4 Cs at 3.88 to 3.92 Å"}, "lowest_mixture_of_other_formulas": [{"formula": "CsAuZrTe3", "space_group": "P2_1/m", "share_of_atoms": 0.667, "formation_energy_eV_per_atom": -0.942, "structure_is_from": "Alexandria"}, {"formula": "CsAuTe", "space_group": "Pmma", "share_of_atoms": 0.333, "formation_energy_eV_per_atom": -0.791, "structure_is_from": "the Materials Project"}], "energy_above_that_mixture_meV_per_atom": -8}, "notes_on_the_results": {"notes": ["Through its 4 Te, each Au shares edges with 2 Zr, and corners with 4 Au (Au–Te–Au 110°). Through its 4 Te, Zr shares edges with 4 Au. That count leaves out Cs.", "The relaxed crystal is itself among the listed phases, one built by analogy with a form of Cs₂Ag₂ZrTe₄.", "No moments survive from a start with parallel spins.", "The band gap is indirect, from the zone-boundary point k = (0, 0, 0.5) to the zone-boundary point k = (0, 1, 0). The least direct gap lies at Γ. Here k is in the reciprocal axes of the conventional cell."], "on_the_method": {"known_error": "On compounds with a large volume per atom in our tests, it missed measured formation enthalpies by 0.06 eV per atom and volumes by 1.7% on average. Its competing phases and elements may have used any of our builds. Put on one zero, their energies agreed within 0.13 meV per atom in nine of ten, but about one magnetic run in fifty ended in another state."}}, "run_times": {"relaxation_and_ground_state": ["The learned potential PET-MAD, first guess at the structure, which DFT may not use (9 atoms): 11 s on 4 vCPUs (Intel Xeon).", "r²SCAN+rVV10 single point, 3 runs (9 atoms): from 13 s (3×3×3 k-mesh) to 36 s (36 k-points, spin-polarised) on 4 vCPUs (Intel Xeon), summing to 82 s.", "r²SCAN+rVV10 relaxation (9 atoms, 36 k-points, 6 steps): 60 s on 4 vCPUs (Intel Xeon).", "r²SCAN+rVV10 single point with band energies (9 atoms, 36 k-points, bands at 63 k-points): 16 s on 16 vCPUs (Intel Xeon).", "r²SCAN+rVV10 single point with band energies (9 atoms, 36 k-points, bands at 29 k-points): 33 s on 4 vCPUs (Intel Xeon).", "r²SCAN+rVV10+SOC single point with band energies (9 atoms, 3×3×3 k-mesh, bands at 9 k-points): 16 s on 16 vCPUs (Intel Xeon).", "Together these used 21 vCPU-minutes."]}}